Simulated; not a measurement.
{"formula": "Li6ReO6", "space_group": "P-1", "property": "relaxed structure and formation energy", "method": {"name": "r²SCAN", "program": "dft", "known_error": "On oxides and halides in our tests, it missed measured formation enthalpies by 0.07 eV per atom and volumes by 1% on average. Its competing phases and elements may have used any of our builds. Put on one zero, their energies agreed within 0.13 meV per atom in nine of ten, but about one magnetic run in fifty ended in another state."}, "notes": ["A learned potential took the relaxation's first steps, and DFT finished it. No distortion of lower symmetry was looked for, except any that an order of spins or orbitals brings, so the crystal may be unstable against one.", "The values with spin–orbit coupling rest on a further run, with no atom moved and the spins started along c. All the others leave it out.", "The hull is built from a list of measured and predicted phases of these elements, in the same method. Most of those were relaxed by a learned potential and then loosely by DFT, which in a few left the potential's cell as it was.", "In our tests the cohesive energies of 22 transition metals missed by 0.4 eV per atom on average, and a compound carries its elements' errors in proportion.", "A label such as Li1 counts that element's sites, in the structure's order.", "The formation energy is relative to bcc Li, hcp Re and O₂ molecules.", "Our list of phases has no other structure of this formula, so none was compared.", "The magnetic orders were compared without spin–orbit coupling, which is strong on Re, and can change which is lowest.", "r²SCAN can choose the wrong magnetic order, or give one to a crystal that really has none."], "caution": "Some of these results are doubtful; see the notes after them.", "values": {"formation_energy_eV_per_atom": -2.068, "energy_above_hull_meV_per_atom": 21, "cohesive_energy_eV_per_atom": 4.69, "band_gap_eV": 0.29, "gap_is_direct": false, "least_direct_gap_eV": 0.4, "density_g_per_cm3": 4.43, "volume_Å3_per_atom": 9.34, "magnetic_order": "ferromagnetic", "kind_of_order_is_decided_in_this_method": false, "net_moment_μB_per_formula_unit": 1.0, "formation_energy_with_spin_orbit_eV_per_atom": -2.066, "band_gap_with_spin_orbit_eV": 0.3, "dimensions_of_bonding": 3, "is_polar": false, "nearest_neighbours_Å": {"Re–O": 1.87, "Li–O": 1.9}, "neighbours": {"Li1 and Li2": "5 O at 1.94 to 2.22 Å [LiO₅ square pyramid]", "Li3": "5 O (4 at 1.90 to 1.99 and 1 at 2.57 Å) and 2 Li at 2.50 and 2.52 Å", "Re": "6 O (2 at 1.87 and 4 at 1.96 Å) [ReO₆ octahedron]", "O1 and O2": "5 Li at 1.90 to 2.22 Å and 1 Re at 1.96 Å", "O3": "1 Re at 1.87 Å and 5 Li (4 at 1.94 to 2.08 and 1 at 2.57 Å)"}, "shortest_distances_of_other_pairs_Å": {"Li–Re": 2.78}, "lowest_mixture_of_other_formulas": [{"formula": "Li5ReO6", "space_group": "C2/m", "share_of_atoms": 0.791, "formation_energy_eV_per_atom": -2.145, "structure_is_from": "the Materials Project"}, {"formula": "Li2O", "space_group": "Fm-3m", "share_of_atoms": 0.198, "formation_energy_eV_per_atom": -1.982, "structure_is_from": "the Materials Project"}, {"formula": "Re", "share_of_atoms": 0.011}], "energy_above_that_mixture_meV_per_atom": 21}, "structure": {"cell": {"a": 5.01, "b": 5.06, "c": 5.105, "alpha": 100.94, "beta": 98.07, "gamma": 103.24}, "sites": [["Li", "2i", 0.0936, 0.2905, 0.5797], ["Li", "2i", 0.2785, 0.5926, 0.0932], ["Li", "2i", 0.3952, 0.9085, 0.6862], ["Re", "1a", 0, 0, 0], ["O", "2i", 0.0657, 0.6674, 0.7809], ["O", "2i", 0.2219, 0.9506, 0.3271], ["O", "2i", 0.3184, 0.2193, 0.921]], "relaxed_in": "r²SCAN", "before_relaxation": {"source": "a calculated one, made by putting other elements into a structure from the Materials Project or the Crystallography Open Database and relaxing it with the learned potential PET-OMat", "space_group": "R-3", "cell": {"a": 7.863, "c": 6.993}, "sites": [["Li", "18f", 0.0328, 0.2663, 0.6745], ["Re", "3a", 0, 0, 0], ["O", "18f", 0.0591, 0.2256, 0.1608]]}}, "notes_on_the_results": {"notes": ["The crystal's relaxation began in space group R-3 with 13 atoms in the primitive cell, and didn't keep that symmetry.", "Through its 5 O, each Li shares edges with 6 Li and 2 Re, and corners with 8 Li (Li–O–Li 97 to 177°) and 1 Re. Through its 6 O, Re shares edges with 12 Li, and corners with 6 Li.", "The magnetic order is undecided, since the lowest states are too close to rank with confidence.", "The gap depends on the order: in r²SCAN and on the same k-points, another state, with opposed spins and no net moment, has a gap that is 0.14 eV wider.", "The starting structure's symmetry leaves electrons in a partly filled degenerate level, so strains that split it were tried too, and led to this state.", "The band gap is indirect, from a point near k = (−0.21, 0.19, 0.26) to the zone-boundary point k = (0.5, −0.5, 0). Both edges of the gap belong to the majority spin. The least direct gap within one spin lies at a point near k = (−0.18, 0.16, 0.29). Here k is in the reciprocal axes of the conventional cell.", "Without a U, the gap in r²SCAN of a compound with moments on an open d shell can be several times too narrow."]}, "run_times": {"relaxation_and_ground_state": ["r²SCAN single point, 6 runs (13 atoms): from 9 s (160 k-points, light settings) to 22 s (256 k-points, spin-polarised, light settings) on 4 vCPUs (Intel Xeon), summing to 86 s.", "r²SCAN single point, 18 runs (spin-polarised): from 4 s (13 atoms, 120 k-points, light settings) to 54 s (26 atoms, 168 k-points) on 16 vCPUs, summing to 3.3 min.", "r²SCAN relaxation, 3 runs (spin-polarised): from 16 s (13 atoms, 325 k-points, 5 steps) to 2.2 min (26 atoms, 80 k-points, 16 steps) on 16 vCPUs (Intel Xeon), summing to 3.5 min.", "r²SCAN single point (26 atoms, 80 k-points, spin-polarised, light settings): 8 s on 16 vCPUs (AMD EPYC).", "r²SCAN single point with band energies, 4 runs (13 atoms, spin-polarised): from 6 s (120 k-points, bands at 21 k-points) to 12 s (336 k-points, bands at 541 k-points) on 16 vCPUs (AMD EPYC), summing to 35 s.", "r²SCAN+SOC single point with band energies (13 atoms, 120 k-points, bands at 21 k-points): 25 s on 16 vCPUs (Intel Xeon).", "Together these used 2.2 vCPU-hours."]}}